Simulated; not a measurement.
{"formula": "GaAl3Sb4", "space_group": "P-43m", "property": "point defect", "of": {"defect": "Mg on Al's site"}, "method": {"name": "r²SCAN+rVV10 supercell at one k-point, searched from several starting structures in PBEsol, corrected for its size, and set against HSE06's band edges", "program": "VASP 6.6.1, with our DFT code for the band edges and the permittivity, and pydefect 0.10.1 for the correction", "known_error": "Twenty-four acceptors' levels were 0.26 eV from measured ones on average, and mostly too deep; formation energies were 0.5 eV off for Schottky and Frenkel pairs, nearly all in halides, and a like calculation of neutral oxygen vacancies was 0.8 eV off."}, "notes": ["Charges from +1 to −1 were calculated, in a supercell of 48 atoms whose images lie 10.6 Å apart. There, at one mean-value k-point, away from Γ, VASP relaxed six defect structures with PBEsol, and then, with r²SCAN+rVV10, the best at each charge that the defect held. A relaxation stops, often at its first step in the second functional, once it is predicted to gain under 4 meV more in the first or 8 meV in the second, and that gain is counted. One that runs out of steps may have up to 50 meV left. The size correction (after Kumagai and Oba) uses a static permittivity of 12.5.", "Only the nearest neighbours are listed, so longer bonds may be left out.", "The remaining notes are on the crystal's structure and ground state.", "Without spin–orbit coupling, a narrow gap in r²SCAN+rVV10 of a compound of Sb, Te, Hg or Tl can be too wide as well as too narrow.", "With spin–orbit coupling a gap in r²SCAN+rVV10 is usually too narrow, so it needn't be nearer the real one than the gap without."], "values": {"host_band_gap_eV": 1.12, "stable_charges": [0, -1], "transition_levels": [{"charges": "0/-1", "above_valence_band_eV": 0.04, "below_conduction_band_eV": 1.08, "kind": "shallow acceptor"}], "formation_energy_with_fermi_level_at_valence_band_top_eV": {"0": 0.96, "-1": 1.01}, "formation_energy_with_fermi_level_in_mid_gap_eV": 0.44, "growth_for_these_energies": {"favours_the_defect": "most", "chemical_potentials_from_elements_at_0_K_eV": {"Mg": -0.82, "Al": -0.47}, "in_equilibrium_with": ["elemental Sb", "solid GaSb from the Materials Project", "solid Mg₃Sb₂ from the Materials Project"]}}, "structure": {"cell": {"a": 6.146}, "sites": [["Ga", "1a", 0, 0, 0], ["Al", "3c", 0, 0.5, 0.5], ["Sb", "4e", 0.2494, 0.2494, 0.2494]], "relaxed_in": "r²SCAN+rVV10", "starting_structure": "an ordered model of a disordered alloy, made by putting other elements into a structure from the Materials Project or the Crystallography Open Database and relaxing it with the learned potential PET-OMat"}, "ground_state": {"method": "r²SCAN+rVV10", "program": "our DFT code", "energy_above_hull_meV_per_atom": 2, "magnetic_order": "none"}, "notes_on_the_results": {"notes": ["Aligned by the mean electrostatic potential, HSE06's valence-band top lies 0.19 eV below r²SCAN+rVV10's, and its conduction-band bottom 0.18 eV above r²SCAN+rVV10's, whose gap is 0.75 eV with the supercell's settings. These values leave out spin–orbit coupling, which narrows the ground state's gap by 0.21 eV. Unless it is said below, a deep level stays put while those edges move, so its depth changes by that edge's shift.", "The level (0/−1) is shallow: no deeper state of its hole was found by a search that began in PBEsol, and a hydrogen-like model with a calculated band mass of 0.48 free-electron masses binds it by roughly 0.042 eV.", "At a charge of −1, it has 4 Sb at 2.74 Å, where Al had 4 Sb at 2.66 Å.", "These energies put the crystal 2 meV per atom above its competing phases of other formulas, which is within the functional's error, so it is taken as level with them, which narrows the chemical potentials' range or fixes them.", "With the Fermi level less than 0.12 eV below the conduction-band bottom its energy is below zero, so it would form until it had pushed the Fermi level back."]}, "run_times": {"this_property": ["Our DFT code, r²SCAN single point, 2 runs (8 atoms): 5 s (54 k-points) and 8 s (256 k-points) on 4 vCPUs (AMD EPYC).", "Our DFT code, r²SCAN single point with band energies, 3 runs (8 atoms, 5×5×5 k-mesh): from 6 s (bands at 4 k-points) to 11 s (bands at 36 k-points) on 4 vCPUs (AMD EPYC), summing to 23 s.", "Our DFT code, HSE06 single point (8 atoms, 54 k-points): 17 s on 16 vCPUs (AMD EPYC).", "Our DFT code, r²SCAN DFPT Γ-point phonons, permittivity and Born charges with their ground state (8 atoms, 5×5×5 k-mesh, 7×7×7 k-mesh for the density and further k-points of its own for the field's response): 27 s on 16 vCPUs (AMD EPYC).", "pydefect, finite-size charge corrections, 5 runs: 2 to 3 s each on 4 vCPUs (AMD EPYC), summing to 13 s.", "Its runs, timed or not, include those on the perfect crystal, and any on an element, but not those behind its hull of competing phases."]}}